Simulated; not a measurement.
{"formula": "BaNbRhAs2", "space_group": "I-4m2", "property": "surface energy and work function", "of": {"face": "(0 0 1)", "termination": "half a plane of Ba, with As at 1.88 Å beneath it as cut"}, "method": {"name": "r²SCAN on a slab", "program": "dft", "known_error": "In our r²SCAN tests, work functions were 0.2 eV too low on average and up to 0.7 (37 faces of 16 crystals), and five elements' mean surface energies within 21% of measurement; compounds' are untested."}, "notes": ["The surface stress is rough: in our test on one face of a metal, it went from 0.8 to 1.9 N/m with the mesh and the thickness.", "The cut leaves half of one plane on each side, and a face that ends in a whole plane can have very different values.", "The cut breaks 23.8 Ba–As (3.45 Å) bonds per nm², for the two new faces together.", "The slab is bare and stoichiometric. A learned potential (PET-OMat) chose its cut and starting positions, from which r²SCAN relaxed it. A reconstruction may have been missed, and no other thickness was tried."], "caution": "Some of these results are doubtful; see the notes after them.", "values": {"surface_energy_J_per_m2": 0.62, "work_function_eV": 1.47, "tensile_surface_stress_averaged_over_directions_N_per_m": 0.9, "outer_atoms_move_out_from_slab_middle_A": {"Ba": -0.41}}, "structure": {"cell": {"a": 4.099, "c": 13.585}, "sites": [["Ba", "2a", 0, 0, 0], ["Nb", "2c", 0, 0.5, 0.25], ["Rh", "2d", 0, 0.5, 0.75], ["As", "4e", 0, 0, 0.3618]], "relaxed_in": "r²SCAN", "starting_structure": "a calculated one from the Alexandria database", "slab": {"atoms": 20, "thickness_A": 13.6, "surface_cell": {"a": 5.8, "b": 5.8, "gamma": 90.0}}}, "ground_state": {"method": "r²SCAN", "program": "dft", "energy_above_hull_meV_per_atom": 25, "magnetic_order": "none"}, "notes_on_the_results": {"notes": ["Those differ slightly, which adds to the error of any difference between the runs, and can by itself fail a check."]}, "run_times": {"this_property": ["The learned potential PET-OMat, first guess at the structure, which DFT may not use (5 atoms): 11 s on 4 vCPUs (AMD EPYC).", "The learned potential PET-OMat, screening and relaxations of candidate slabs, 3 runs (at most 112 atoms): from 41 s (1 face) to 1.9 min (12 faces) on 16 vCPUs (AMD EPYC), summing to 3.4 min.", "r²SCAN relaxation in a fixed cell, 5 runs (cell with vacuum): from 12 s (20 atoms, 49 k-points, 4 steps) to 3.0 min (50 atoms, 20 k-points, 11 steps) on 16 vCPUs, summing to 7.9 min.", "r²SCAN single point (20 atoms, 100 k-points, cell with vacuum): 63 s on 16 vCPUs (Intel Xeon).", "r²SCAN single point, 6 runs: from 12 s (10 atoms, 10×10×10 k-mesh) to 1.8 min (20 atoms, 112 k-points, cell with vacuum) on 16 vCPUs, summing to 6.5 min.", "r²SCAN single point, 2 runs (5 atoms): 2.1 min (1,848 k-points) and 2.4 min (1,904 k-points) on 4 vCPUs (Intel Xeon).", "Together these used 5.3 vCPU-hours.", "These runs were for 5 cuts of its faces together."]}}